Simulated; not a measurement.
{"formula": "Y2RhPt3Si4", "space_group": "P-4m2", "property": "relaxed structure and formation energy", "method": {"name": "r²SCAN", "program": "dft", "known_error": "On alloys and other crystals with few anions or none in our tests, it missed measured formation enthalpies by 0.05 eV per atom and volumes by 1.5% on average. Its competing phases and elements may have used one too. Put on one zero, their energies agreed within 0.13 meV per atom in nine of ten, but about one magnetic run in fifty ended in another state."}, "notes": ["A learned potential took the relaxation's first steps, and DFT finished it. No distortion of lower symmetry was looked for, except any that an order of spins or orbitals brings, so the crystal may be unstable against one.", "The values with spin–orbit coupling rest on a further run, with no atom moved. All the others leave it out.", "The hull is built from a list of measured and predicted phases of these elements, in the same method. Most of those were relaxed by a learned potential and then loosely by DFT, which in a few left the potential's cell as it was.", "In our tests the cohesive energies of 22 transition metals missed by 0.4 eV per atom on average, and a compound carries its elements' errors in proportion.", "The states at the Fermi level are averaged over about 0.1 eV.", "A label such as Pt1 counts that element's sites, in the structure's order.", "The formation energy is relative to hcp Y (ferromagnetic in r²SCAN, unlike the real metal; the moments lower that metal by about 40 meV per Y atom), fcc Rh, fcc Pt and diamond Si.", "Our list of phases has no other structure of this formula, so none was compared."], "structure": {"cell": {"a": 4.093, "c": 10.063}, "sites": [["Y", "2g", 0, 0.5, 0.2513], ["Rh", "1a", 0, 0, 0], ["Pt", "1b", 0.5, 0.5, 0], ["Pt", "2g", 0, 0.5, 0.6278], ["Si", "1c", 0.5, 0.5, 0.5], ["Si", "1d", 0, 0, 0.5], ["Si", "2g", 0, 0.5, 0.8661]], "relaxed_in": "r²SCAN", "before_relaxation": {"source": "a calculated one from the Alexandria database", "space_group": "P-4m2", "cell": {"a": 4.135, "c": 10.035}, "sites": [["Y", "2g", 0, 0.5, 0.2522], ["Rh", "1a", 0, 0, 0], ["Pt", "1b", 0.5, 0.5, 0], ["Pt", "2g", 0, 0.5, 0.6268], ["Si", "1c", 0.5, 0.5, 0.5], ["Si", "1d", 0, 0, 0.5], ["Si", "2g", 0, 0.5, 0.8663]]}}, "values": {"formation_energy_eV_per_atom": -1.186, "energy_above_hull_meV_per_atom": 0, "cohesive_energy_eV_per_atom": 6.13, "band_gap_eV": 0.0, "states_at_fermi_level_per_eV_per_atom": 0.43, "unenhanced_sommerfeld_coefficient_mJ_per_K2_per_mol_of_atoms": 1.01, "density_g_per_cm3": 9.64, "volume_Å3_per_atom": 16.86, "magnetic_order": "none", "formation_energy_with_spin_orbit_eV_per_atom": -1.182, "band_gap_with_spin_orbit_eV": 0.0, "states_at_fermi_level_with_spin_orbit_per_eV_per_atom": 0.4, "dimensions_of_bonding": 3, "is_polar": false, "nearest_neighbours_Å": {"Pt–Si": 2.4, "Rh–Si": 2.45, "Y–Si": 3.13}, "neighbours": {"Y": "8 Si (4 at 3.13 and 4 at 3.23 Å), 6 Pt (4 at 3.14 and 2 at 3.25 Å) and 2 Rh at 3.25 Å [1 more Si at 3.88 Å]", "Rh": "4 Si at 2.45 Å, 4 Pt at 2.89 Å and 4 Y at 3.25 Å", "Pt1": "4 Si at 2.45 Å, 4 Rh at 2.89 Å and 4 Y at 3.25 Å", "Pt2": "5 Si (1 at 2.40 and 4 at 2.42 Å) and 4 Y at 3.14 Å", "Si1 and Si2": "4 Pt at 2.42 Å, 4 Si at 2.89 Å and 4 Y at 3.23 Å", "Si3": "3 Pt (1 at 2.40 and 2 at 2.45 Å), 2 Rh at 2.45 Å and 4 Y at 3.13 Å"}, "shortest_distances_of_other_pairs_Å": {"Pt–Pt": 3.87}, "lowest_mixture_of_other_formulas": [{"formula": "YPt2Si2", "space_group": "P4/nmm", "share_of_atoms": 0.5, "formation_energy_eV_per_atom": -1.167, "structure_is_from": "the Materials Project"}, {"formula": "YRhPtSi2", "space_group": "P4/nmm", "share_of_atoms": 0.5, "formation_energy_eV_per_atom": -1.201, "structure_is_by_analogy": true}], "energy_above_that_mixture_meV_per_atom": -2}, "notes_on_the_results": {"notes": ["The relaxed crystal is itself among the listed phases, one from Alexandria.", "No lower state came from starting with parallel or opposed spins."]}, "run_times": {"relaxation_and_ground_state": ["The learned potential PET-MAD, first guess at the structure, which DFT may not use (10 atoms): 14 s on 4 vCPUs (Intel Xeon).", "r²SCAN single point, 10 runs: from 13 s (10 atoms, 256 k-points, light settings) to 53 s (20 atoms, 100 k-points, spin-polarised, light settings) on 4 vCPUs (AMD EPYC), summing to 4.1 min.", "r²SCAN single point (20 atoms, 128 k-points, spin-polarised, light settings): 25 s on 16 vCPUs (AMD EPYC).", "r²SCAN relaxation (10 atoms, 256 k-points, 5 steps): 10 s on 16 vCPUs (AMD EPYC).", "r²SCAN single point with band energies (10 atoms, 256 k-points, bands at 148 k-points): 14 s on 16 vCPUs (AMD EPYC).", "r²SCAN single point with density of states (10 atoms, 147 k-points, 1,176-point k-mesh for the density of states): 25 s on 4 vCPUs (AMD EPYC).", "r²SCAN+SOC single point with density of states (10 atoms, 147 k-points, 1,176-point k-mesh for the density of states): 33 s on 16 vCPUs (AMD EPYC).", "Together these used 41 vCPU-minutes."]}}